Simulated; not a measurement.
{"formula": "MnCoAl12", "space_group": "Amm2", "property": "altermagnetism and spin splitting", "method": {"name": "r²SCAN", "program": "dft", "known_error": "Its classing of a given order agreed with a second analysis for all 137 antiferromagnets in our tests, so it is as sure as the calculated order and structure."}, "notes": ["In the calculated order, spins are opposed in all of the Mn–Mn pairs at 4.91 Å and in none at 6.44 Å. The real crystal's pattern can be another.", "The remaining notes are on the crystal's structure and ground state.", "r²SCAN puts the magnetic metals Cr, Fe and Co too low in energy beside many of their compounds, so one that has been made can seem unstable, most of all where that element is among its competing phases.", "r²SCAN can give a metal moments that are too large, or that the real one lacks, and can choose the wrong order."], "values": {"is_altermagnet": false, "largest_spin_moment_within_a_sphere_μB": 1.22}, "structure": {"cell": {"a": 8.694, "b": 7.412, "c": 6.443}, "sites": [["Mn", "2a", 0, 0, 0], ["Co", "2b", 0.5, 0, 0.0728], ["Al", "4c", 0.1512, 0, 0.6813], ["Al", "4c", 0.3476, 0, 0.3867], ["Al", "4d", 0, 0.1811, 0.3291], ["Al", "4e", 0.5, 0.1824, 0.7432], ["Al", "8f", 0.252, 0.1772, 0.0322]], "relaxed_in": "r²SCAN", "starting_structure": "a guess, made by putting other elements into another crystal's structure, and relaxing or resizing it with learned potentials"}, "ground_state": {"method": "r²SCAN", "program": "dft", "energy_above_hull_meV_per_atom": 27, "magnetic_order": "antiferromagnetic"}, "notes_on_the_results": {"notes": ["It isn't an altermagnet, since a translation takes one spin's atoms to the other's, which makes the two spins' bands the same at every k-point. None of the orders that were searched is one."]}}